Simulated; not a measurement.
{"film": "Co", "face": "Co(0001)", "precursor": "CoCl2", "co_reactants": ["HCOOH"], "about": "A calculated cycle of thermal atomic layer deposition (ALD), in growth on one face of the film itself, so it says nothing of nucleation on another material. Its values are calculated, and use a measurement only where they say so. The precursor and the process may never have been tried, and volatility wasn't calculated. * marks an adsorbed species, (g) a gas and (s) a solid. Formulas show which atoms are joined, and no multiple bonds.", "caveat": "In rev-vdW-DF2's tests of this slab with Cl, CO and an adatom, a finer k-mesh than the energies' moved an energy of adsorption by up to 0.02 eV (1.2%), a wider cell (where the site was the same) by 0.01 eV (0.7%), and more held layers by 0.02 eV (0.9%), where the percentages are of those energies' mean size. r²SCAN+rVV10 makes the clean slab a stronger magnet than rev-vdW-DF2 does (1.80 μB an atom against 1.67), and can stand apart on it: counted from CH₄ and H₂, it puts a C atom 0.67 eV higher, against at most 0.13 on the pure metals without spin.", "series": ["Thermal ALD on Co(0001) with HCOOH, in which the metal's precursor changes", "Thermal ALD on Co(0001) from CoCl2, in which the co-reactant changes", "Thermal ALD from CoCl2 and HCOOH, in which the film or its face changes"], "conditions": "CoCl2 at 10 Pa for 2 s, then HCOOH at 100 Pa for 10 s, each followed by 5 s in vacuum. Single CoCl2 units are in equilibrium with larger molecules, which are taken to land as such units with no barrier.", "method": {"slab": "The slab was cut from the crystal at rev-vdW-DF2's lattice (a = 2.478, c = 4.003 Å), and is 6.0 Å thick, with its lowest 50% of atoms held. It's a magnet in rev-vdW-DF2, with up to 1.7 μB on an atom, and the learned potentials that proposed its structures take no spin.", "dft": "Plane-wave PAW DFT in our DFT code. Each adsorbed fragment and each step was calculated alone on a slab about 11 to 14 Å wide. Learned potentials proposed poses and paths, and rev-vdW-DF2 gave the structures and the adsorbates' harmonic vibrations. r²SCAN+rVV10, optB88-vdW and RPBE are single points on those. optB88-vdW is close kin to rev-vdW-DF2, so their agreement shows little. RPBE has no dispersion, and can leave a molecule unbound on those structures, which acts as a false barrier to its landing, so its kinetics means little for bulky precursors.", "network": "The steps were listed by rule: the loss of each ligand, the scissions of small fragments, chosen transfers of H and of ligands, and the ways to volatile products. A step outside that list may be faster. A metal complex or silane that any of our cycles doses is taken only in the pose in which it lands, even where a step makes it on the face. Some have a form that is lower by 0.2 to about 2 eV, so such a step can be far too slow. No step here joins C* to C2*, which can matter. ", "rates": "Harmonic transition-state theory, on the adsorbates' own modes less a saddle's lowest, with those under 50 cm⁻¹ raised to that, and ideal gases with their full entropy. There's no tunnelling, and equivalent paths count once. Diffusion and a molecule's landing in its adsorbed state are assumed to have no barrier. An atom joins or leaves a solid, with no barrier, as a bare adatom. On a flat face a lone one usually lies well above the solid, so the last ligand may leave more easily at a real step or island. A metal atom can also do so with one of the face's O, as at a kink, and in a further run with one halogen. Either can give etching, which may or may not be real. Where DFT's layers of a compound film's own elements, or of Al or Zn, gather into islands, atoms also pass straight between those and the solids, which can speed etching as well as growth, though a step's values are a lone adatom's. Other atoms first have to leave theirs.", "simulation": "Our own mean-field rate equations, with 15 sites a nm² and nothing fitted to measurements, ran from the clean face for up to 100 cycles. Residues can go on building up for thousands, so even a growth that isn't marked as still changing may later fall, or stop. By-products never return, one with a metal, Si or B but no C or H leaves no faster than its vapour pressure in that functional allows (where it isn't also a reactant, and the calculated solids and 100 Pa of O2 can make it up; RPBE's is often many powers of ten above the others', and can give false etching), and the face keeps its structure. In a cycle, residues stay on top and block the face, and a solid that their chemical potentials favour is only noted. The precursor was also run by itself, on the steps that all its cycles on this face share, and once more with its metal's carbides, nitrides, oxides and phosphides free to grow and one atomic layer of the film within reach. Any carbon of its own can also become graphite, with no barrier, in a third such run, and in no other. In those three its own O, and its N except on a nitride, are crowded as its other fragments are. No other solid has a surface of its own, so the model can miss the growth of an oxide that ends a real window. The cycles ended sooner only where they repeated exactly, or were very slow to integrate. Any others are marked as still changing if their deposit varied by over 5% plus 0.005 atoms a nm² in the last 30, unless they swing. A swing's mean can depend on the time steps. Bare foreign adatoms that are under 1e-20 a site name no solid, unless the face also holds islands of them, or bare carbon chains.", "crowding": "A fragment's binding weakens as in DFT's layers of it, or of one with the same two or more atoms other than H, and steeply beyond the densest, which a small cell can make too sharp for a large ligand. Any other, and NH3, is raised by the layer's spreading pressure times its van der Waals footprint, and if it's volatile by at most its binding. Any attraction in DFT's layers is left out, unless single atoms gather into islands. A gas with a calculated vapour pressure counts as volatile above 1e-4 Pa, a sharp switch that can itself start or stop the growth. Only this cycle's own layers lend their curves, so another cycle on this face may crowd the same fragment differently. A molecule that may lie on top of the layer takes almost no room, so one that evaporates slowly can pile up past a layer. A metal complex's saddle is raised as its reactants are, and any other by the mean of its two sides. There are no hydrogen bonds between unlike species, so NH3 and H2O are hindered too much. In 5678 of our rev-vdW-DF2 calculations of a fragment or a saddle in a layer of another, made after this rule was chosen, the mean rise was 0.52 eV, and 0.80 eV by this rule, whose mean error was 0.50 eV (77% of the rises' mean size). 40% of those layers were of O, CO, Cl or F, and 75% on pure metals. A full layer can jam, since a step's products need their whole size in it, which can give a false lack of growth. Growth can be very sensitive to those sizes: making one residue 7% smaller cut one cycle's a hundredfold, and giving fragments that differ only in H their own sizes, in place of one, moved some onsets by over 200 K, in several functionals alike. The model also assumes that H crowds only H, that bare metal atoms crowd only each other, that a co-reactant's own O, N, halogen, Si, B, Al or Zn species crowd only each other (but for O beside a halide or oxide precursor), and that all the rest crowd each other. In DFT's layers those groups do crowd each other. The assumption stands in for a real layer's defects and for reactions on top of it, so the groups' amounts can add up to more than a real face holds. One further run has a single group."}, "checks_against_measurements": ["This model missed our pass mark against published processes (70% of each outcome right, and temperatures within 50 K, better than guessing their median and 75% in order). So did an earlier version, whose cases guided its changes. It ran at its own doses, on flat faces, and is fitted to no case, but wasn't built blind to any. Growth counted, self-limited or not, at any temperature that the paper tried, unless one foreign solid stayed favoured. The figures are rev-vdW-DF2's. Its new cases are too few for a pass. Of 6 processes that grew the metal, it grew it in 3, but all of those are just old cases with one more dose. In 6 that grew an oxide or a nitride, it grew no metal, but nothing else either. For 7 precursors, its temperatures of decomposition were a mean 219 K from the published ones (42% of the absolute temperature; +162 K with its sign), or 120 K (23%; +40 K) if their carbon can become graphite, against 85 K for guessing their median. Many of the published ones are only upper bounds, and one is disputed. On the old cases, which are no test of the changes, it grew the metal in 19 of the 24 that did (RPBE in 4, and rev-vdW-DF2 in 2 if every adsorbate crowds every other), and wrongly in 3 of the 11 that didn't. It was off by 78 K (16%; +58 K) in 18 lowest reported temperatures of growth, against 47 K for guessing, and by 267 K (50%; +255 K) in 8 of decomposition, or 126 K (24%; +37 K) with graphite, against 86 K. Temperatures outside 50 to 650 °C count as those ends, and without graphite 9 of the 15 precursors didn't decompose below 650 °C. Most of the processes that grew the metal burn the ligands of Ru, Rh or Ir, and none confirms the model's growth from a chloride, or of a silicide or an aluminide.", "The model also missed our pass mark on published processes for Co, Cu, Ni, Pt, W and four nitrides, with no silicide or aluminide among them. They were listed beforehand, but the model was then changed after runs on closely related cycles, and a few weren't calculated. In rev-vdW-DF2 it grew the metal in 13 of 15 that did (7 if every adsorbate crowds every other, and 4 in RPBE), though two of those were only a Cu precursor's own decomposition. The count stayed at 13 until more of nitrogen's steps were added, which made it 14, but that came after these results had been seen, so the gain is no test. It grew the metal in just 2 of 12 more that had been set aside as poorer tests. It grew a conducting nitride in 2 of 10 that did, and only from 450 °C. Of 28 that gave an oxide, another nitride or nothing, it wrongly grew the conductor in 11 (4 with that crowding), and nothing in 14. With O₂ or O₃ as the only co-reactant, all 12 processes of Co, Cu, Ni and W really gave oxides, but it gave the metal in 7. It was off by a mean 122 K (23% of the absolute temperature; +89 K with its sign) in 11 lowest reported temperatures of growth, most of all on the nitrides, against 79 K for guessing their median. In 11 temperatures of decomposition, many only bounds and none on Cu or Ni, it was off by 264 K (51%; +264 K), or 135 K (26%; +84 K) with graphite, against 66 K. Those figures count as 650 °C the 2 that didn't grow below that, and the 7 that didn't decompose (1 with graphite).", "Against the tabulated enthalpies of 26 whole reactions of 12 precursors (halides, carbonyls and RuO₄), for each molecule of precursor, the mean absolute error was 1.57 eV (47% of the mean size) in rev-vdW-DF2, 1.59 (47%) in r²SCAN+rVV10, 1.94 (57%) in optB88-vdW and 1.76 (52%) in RPBE. Every one was too far uphill in every method, so the methods' spread doesn't show this error. VASP repeated three of them in all but RPBE, and was a further 0.05 to 0.36 eV uphill (2% to 13% of the error). In rev-vdW-DF2, 93 differences between them of over 0.3 eV (5.1 on average) were 15% off, and 95% had the right sign. So rev-vdW-DF2 missed our pass mark (0.5 eV and 15%). For 3 that burn two precursors' ligands, the mean absolute error was 5.53 eV (8.9% of the mean size) in rev-vdW-DF2, 4.46 (7.1%) in r²SCAN+rVV10, 5.67 (9.1%) in optB88-vdW and 4.88 (7.8%) in RPBE. So rev-vdW-DF2 missed our pass mark (the same).", "Against 15 barriers of small molecules on Ru, Rh, Ir and NiAl, derived from measurements (three are those of functionals that match molecular beams, one of them RPBE), the mean absolute error was 0.41 eV (46% of the mean size) in rev-vdW-DF2, 0.50 (55%) in r²SCAN+rVV10, 0.35 (39%) in optB88-vdW and 0.16 (18%) in RPBE. On average rev-vdW-DF2 put the 7 from the gas 0.56 eV (77%) too low, the 5 splittings on the surface 0.29 eV (31%) too low and the 3 recombinations 0.28 eV (22%) too high. In rev-vdW-DF2, 29 differences between them of over 0.2 eV (0.87 on average) were 58% off, and 86% had the right sign. So rev-vdW-DF2 missed our pass mark (0.2 eV and 25%, with differences under 50% off and 85% right in sign). RPBE met it. Trends between faces are barely tested. No measured case had a halogen, a precursor or a large ligand, or was on Mo or a silicide.", "Against 9 binding energies of H, O and small molecules on Ru, Rh and Ir, derived from measurements, the mean absolute error was 0.33 eV (29% of the mean size) in rev-vdW-DF2, 0.49 (43%) in r²SCAN+rVV10, 0.33 (29%) in optB88-vdW and 0.29 (25%) in RPBE. In rev-vdW-DF2, all of them were too strong. RPBE's error is mostly that of NH₃ and two alkanes, which it binds too weakly or not at all. In rev-vdW-DF2, 7 differences between them of over 0.2 eV (0.61 on average) were 25% off, and 100% had the right sign. So rev-vdW-DF2 missed our pass mark (0.2 eV and 25%, with differences under 50% off and 85% right in sign). Trends between faces are barely tested. No measured case had a halogen, a precursor or a large ligand, or was on Mo or a compound."], "this_network": {"fragments": 41, "steps": {"with a saddle": 63, "with no saddle on their lowest proposed path": 3, "with an estimated top": 3, "dropped, since a fragment of theirs falls apart by itself": 2}, "layers": 12}, "how_steps_are_given": "Each functional's list is the reaction energy and the barrier (electronic, in eV), and log10 of the rate constant per second at 200, 300 and 400 °C. All are for the bare face, and count from reactants that lie apart, so crowding changes them. A rate is the constant times each reactant's coverage, and a landing's is for one site at its dose's pressure. The bonds and the prefactor are rev-vdW-DF2's, and the prefactor goes with the electronic barrier at 300 °C. The lists of fastest steps rank only scissions, chosen transfers and desorption, and not additions or most other reverse steps, which may be faster.", "cycle": {"simulation": "rev-vdW-DF2's at 300 °C", "outcome": "unlimited growth", "its last cycle's balance for each Co atom, to two figures, without traces but with side reactions, which an endless supply of gas can make huge": "0.48 [CoCl2]2(g) + 0.049 CoCl2(g) + 9.5 HCOOH(g) → Co(s) + 9.5 CO2(g) + 0.89 Cl2(g) + 9.4 H2(g) + 0.21 HCl(g)", "doubt": "For its gases to leave at 300 °C, the model's crowding has to weaken their binding: Cl2's by at least 2.8 eV. On a real face they may stay, or react in another way.", "route": "One closed route along that cycle's net flows, for one unit of Co. Others run beside it, so its net reaction needn't be the balance. By rev-vdW-DF2's free energies, about 1e-4 Pa of each by-product would stop it, and the model lets none build up. On balance this route takes up no HCOOH.", "net": {"reaction": "1/2 [CoCl2]2(g) → Co(s) + Cl2(g)", "electronic energy, and free energy at 200, 300 and 400 °C with each gas at 1 bar, in eV": {"rev-vdW-DF2": [1.0, 0.86, 0.83, 0.81], "r²SCAN+rVV10": [1.73, 1.59, 1.56, 1.54], "optB88-vdW": [1.14, 0.99, 0.97, 0.94], "RPBE": [1.41, 1.27, 1.24, 1.22]}, "agreement": "The functionals agree on the sign at 300 °C, where they differ by up to 0.73 eV, or 63% of its mean size.", "by_other_methods": {"about": "Enthalpy at 298 K, partly from measurement. The gases and the solid's free atoms are in each method, in Gaussians, with rev-vdW-DF2's vibrations. The atoms condense by their elements' measured enthalpies of sublimation (CRC Handbook, 2000), and a compound forms from its elements in rev-vdW-DF2. It has no spin–orbit coupling, whose lowering of a heavy atom would put deposition further downhill. No rate or simulation uses it. Against the tabulated enthalpies of 12 reductions of gaseous halides and oxides by H₂, the mean absolute error was 0.46 eV (20% of the mean size) in ωB97M-V, 0.55 (23%) in ωB97M(2) and 0.35 (15%) in CCSD(T). So ωB97M-V missed our pass mark (0.5 eV and 15%). On the 26 reactions by which the slabs' methods were checked, the mean absolute error was 0.72 eV (21% of the mean size) in ωB97M-V, 0.85 (25%) in ωB97M(2) and 0.32 (9.4%) in CCSD(T). On the 3 that burn ligands, the mean absolute error was 1.68 eV (2.7% of the mean size) in ωB97M-V, 1.68 (2.7%) in ωB97M(2) and 0.32 (2.1%) in CCSD(T) (on the 1 that gave a value). No scored case had Rh or Ir. The double hybrid ωB97M(2) can break down on Ni and Co complexes: it gives 4.0 eV for Ni(CO)4 → Ni + 4 CO, over twice CCSD(T)'s 1.9. No scored case had Co.", "enthalpy_at_25_°C_eV": {"ωB97M-V": 1.66, "ωB97M(2)": 1.85}}}, "doses": [{"dose": "CoCl2", "sum": "1/2 [CoCl2]2(g) → Co(s) + Cl2(g)", "steps": [{"step": "[CoCl2]2(g) → 2 CoCl2*", "times": "1/2", "rev-vdW-DF2": [-5.22, 0.0, 3.7, 3.6, 3.3], "r²SCAN+rVV10": [-4.8, 0.0, 3.7, 3.5, 2.7], "optB88-vdW": [-5.14, 0.0, 3.7, 3.6, 3.1], "RPBE": [-2.94, 0.0, 3.1, 1.4, 0.1]}, {"step": "CoCl2* → CoCl* + Cl*, with no saddle by assumption", "note": "Many starts of CoCl2* fell apart as they relaxed on the learned potential PET-MAD, so the simulation lets it split and rejoin with no saddle, beside any path that has one. DFT didn't test that.", "reaction_energy_eV": {"rev-vdW-DF2": 0.04, "r²SCAN+rVV10": -0.18, "optB88-vdW": 0.05, "RPBE": -0.19}}, {"step": "CoCl* → Co* + Cl*", "rev-vdW-DF2": [-0.14, 0.14, 10.5, 10.8, 11.0], "r²SCAN+rVV10": [-0.17, 0.06, 11.4, 11.5, 11.6], "optB88-vdW": [-0.09, 0.18, 10.1, 10.4, 10.6], "RPBE": [0.21, 0.5, 6.7, 7.6, 8.3], "bonds_at_the_saddle": "Co–Cl 3.10 Å", "log10_prefactor": 12.0}, {"step": "2 Cl* → Cl2(g)", "note": "No minimum was found for Cl2*, whose pieces stand for it.", "rev-vdW-DF2": [4.75, 4.75, -34.1, -25.4, -19.3], "r²SCAN+rVV10": [5.43, 5.43, -41.4, -31.4, -24.5], "optB88-vdW": [4.73, 4.73, -33.9, -25.2, -19.2], "RPBE": [3.79, 3.79, -23.9, -17.0, -12.2], "log10_prefactor": 16.3}, {"step": "Co* → Co(s)", "reaction_energy_eV": {"rev-vdW-DF2": -1.03, "r²SCAN+rVV10": -0.95, "optB88-vdW": -0.98, "RPBE": -0.94}}]}]}, "competing_reactions": {"fastest_steps_of_each_reactant_and_ligand": {"CoCl2*": [{"step": "CoCl2* → CoCl* + Cl*, with no saddle by assumption", "values": "as above"}, {"step": "CoCl2* → CoCl* + Cl*", "rev-vdW-DF2": [0.04, 0.23, 10.1, 10.5, 10.9], "r²SCAN+rVV10": [-0.18, 0.1, 11.5, 11.7, 11.8], "optB88-vdW": [0.05, 0.25, 9.9, 10.4, 10.7], "RPBE": [-0.19, 0.29, 9.6, 10.1, 10.5], "bonds_at_the_saddle": "Co–Cl 2.83 Å", "log10_prefactor": 12.6}, {"step": "CoCl2* → CoCl2(g)", "rev-vdW-DF2": [3.39, 3.39, -18.4, -12.3, -8.0], "r²SCAN+rVV10": [3.11, 3.11, -15.4, -9.8, -5.9], "optB88-vdW": [3.31, 3.31, -17.6, -11.6, -7.4], "RPBE": [1.99, 1.99, -3.5, 0.0, 2.5], "log10_prefactor": 17.5}], "HCOOH*": [{"step": "HCOOH* → HCOO* + H*", "rev-vdW-DF2": [-0.85, 0.36, 11.1, 11.5, 11.8], "r²SCAN+rVV10": [-0.94, 0.41, 10.6, 11.1, 11.4], "optB88-vdW": [-0.87, 0.37, 11.1, 11.5, 11.8], "RPBE": [-0.61, 0.47, 10.0, 10.6, 11.0], "bonds_at_the_saddle": "O–H 1.48 Å", "log10_prefactor": 14.7}, {"step": "HCOOH* → HCOOH(g)", "rev-vdW-DF2": [0.65, 0.65, 9.8, 10.9, 11.6], "r²SCAN+rVV10": [0.79, 0.79, 8.3, 9.6, 10.6], "optB88-vdW": [0.69, 0.69, 9.4, 10.6, 11.4], "RPBE": [0.04, 0.04, 13.0, 13.1, 13.1], "log10_prefactor": 16.6}, {"step": "HCOOH* → COOH* + H*", "rev-vdW-DF2": [-0.44, 0.35, 8.7, 9.2, 9.6], "r²SCAN+rVV10": [-0.53, 0.27, 9.5, 9.9, 10.2], "optB88-vdW": [-0.35, 0.44, 7.7, 8.4, 8.9], "RPBE": [-0.12, 0.72, 4.7, 6.0, 6.8], "bonds_at_the_saddle": "C–H 1.22 Å", "log10_prefactor": 12.3}]}, "the_precursor_alone": {"about": "One dose and purge of the precursor on the clean face at 400 °C, in rev-vdW-DF2's simulation.", "gases_given_off_less_taken_up_per_nm2": {"CoCl2(g)": -11, "Cl2(g)": 9.1, "[CoCl2]2(g)": -1.3}, "left_on_each_nm2": {"Cl*": 8.2}, "doubt": "For its gases to leave at 400 °C, the model's crowding has to weaken their binding: Cl2's by at least 2.4 eV. On a real face they may stay, or react in another way.", "one_of_its_routes": "CoCl2(g) → Co(s) + Cl2(g)", "steps": [{"step": "CoCl2(g) → CoCl2*", "rev-vdW-DF2": [-3.39, 0.0, 1.3, 2.7, 3.5], "r²SCAN+rVV10": [-3.11, 0.0, 2.1, 3.2, 3.7], "optB88-vdW": [-3.31, 0.0, 1.7, 3.0, 3.6], "RPBE": [-1.99, 0.0, 3.7, 3.8, 3.8]}, {"step": "CoCl2* → CoCl* + Cl*, with no saddle by assumption", "values": "as above"}, {"step": "CoCl* → Co* + Cl*", "values": "as above"}, {"step": "2 Cl* → Cl2(g)", "values": "as above"}, {"step": "Co* → Co(s)", "values": "as above"}]}, "by_thermodynamics": {"about": "Each reactant's most favourable overall reaction by itself or with the film, whatever its rate, among the calculated solids and this network's gases, by rev-vdW-DF2's free energy at 300 °C.", "CoCl2": {"reaction": "[CoCl2]2(g) → 2 CoCl2(s)", "electronic energy, and free energy at 200, 300 and 400 °C with each gas at 1 bar, in eV": {"rev-vdW-DF2": [-2.24, -1.0, -0.76, -0.52], "r²SCAN+rVV10": [-3.19, -1.95, -1.71, -1.47], "optB88-vdW": [-2.57, -1.34, -1.09, -0.85], "RPBE": [-0.48, 0.75, 1.0, 1.24]}, "agreement": "The functionals disagree on the sign at 300 °C, where they differ by up to 2.71 eV, or 238% of its mean size."}, "HCOOH": {"reaction": "HCOOH(g) → 3/4 CO2(g) + 1/4 CH4(g) + 1/2 H2O(g)", "electronic energy, and free energy at 200, 300 and 400 °C with each gas at 1 bar, in eV": {"rev-vdW-DF2": [-0.48, -0.78, -0.84, -0.9], "r²SCAN+rVV10": [-0.51, -0.81, -0.87, -0.93], "optB88-vdW": [-0.5, -0.8, -0.86, -0.92], "RPBE": [-0.62, -0.92, -0.98, -1.04]}, "agreement": "The functionals agree on the sign at 300 °C, where they differ by up to 0.14 eV, or 16% of its mean size."}}, "decomposition_in_the_gas": {"method": "Single points in Gaussian bases in our DFT code, on PBE0-D3(BJ) structures, for the single steps that a search with the learned potential OrbMol-v2 found likeliest. Saddles have transition-state theory's rates, and bonds that break without one a ceiling, from rejoining at every collision. The rates are for 10 Pa of the vapour in 100 Pa of N2, and are forward ones alone, so less is lost where the products rejoin. Surfaces, chains and routes of several steps aren't counted, and can be far faster. Against 5 measured rates of silanes' and aluminium alkyls' eliminations at high pressure, the rates were off by a mean factor of 18.1 in ωB97M-V, 19.8 in PBE0-D3(BJ) and 86.0 in r²SCAN-D4. As free-energy barriers, in ωB97M-V, 8 differences between them of over 0.2 eV (0.68 on average) were 29% off, and 100% had the right sign. So ωB97M-V missed our pass mark (tenfold, with differences under 50% off and 85% right in sign). No transition metal's rate was checked, nor the slowing at low pressure. These rates aren't in the simulation.", "CoCl2": {"fastest_at_400_°C": "CoCl2 → CoCl + Cl", "doubts": ["The splitting of Co2Cl4 isn't counted as decomposition. In ωB97M-V, under 0.1% of the formula units in 10 Pa are single CoCl2 at 100 °C, and 99.2% at 400 °C. The total lacks their reactions with each other, and the oligomers' own channels."], "log10 of a ceiling on the calculated channels' forward rate per second at 200, 300 and 400 °C": {"ωB97M-V": [-34.8, -26.1, -20.5], "PBE0-D3(BJ)": [-35.9, -26.8, -21.1], "r²SCAN-D4": [-36.8, -27.6, -21.7], "ωB97M(2)": [-34.3, -25.6, -20.1], "CCSD(T)": [-36.7, -27.6, -21.9]}}, "HCOOH": {"fastest_at_400_°C": "HCOOH → H2O + CO", "log10 of the calculated channels' forward rate per second at 200, 300 and 400 °C": {"ωB97M-V": [-18.4, -13.1, -9.4], "PBE0-D3(BJ)": [-18.0, -12.8, -9.1], "r²SCAN-D4": [-16.7, -11.7, -8.2], "ωB97M(2)": [-18.3, -13.0, -9.3], "CCSD(T)": [-18.4, -13.1, -9.3]}}}}, "simulated_growth": {"about": "Simulated every 25 °C. Growth is the metal's atoms a nm² in the last cycle, and counts from 0.15. It's unlimited, as in chemical vapour deposition, if it's over 30 or if a dose of the precursor by itself still deposits over a quarter as much after 200 to 1,900 s of it, on the shared steps, which lack any traps or routes that this cycle's add. That deposit may then still be changing, by tenfold or more. What one reactant deposits otherwise is named at about that share, and etching is a net loss of the metal. Such rates assume an endless supply of gas. Self-limited growth needn't be saturated, since the cycle may clear the residues that stop a reactant by itself. A window is where growth is self-limited, the metal's share of the deposit is within 9 at.% of the film's, the precursor doesn't go on depositing with its residues, and no foreign solid is named. One is named only if it's favoured at the end of every dose (in unlimited growth, of the precursor's), among the elements and the incomplete set of compounds, nearly all binary, that were calculated. The face also has to hold over one atom a nm² of each of its foreign elements, even if only in whole ligands, so a solid may be favoured within a window too. Of several, the one that gains most for each of its atoms is named, though another may be more stable. All four functionals put every checked deposition from a halide, a carbonyl or RuO4 too far uphill, by about half of its enthalpy's mean size, so a lack of growth, or etching, may be false even where they agree.", "doubt": "For this halide the functionals may err downhill. rev-vdW-DF2's enthalpy of 1/2 [CoCl2]2(g) → Co(s) + Cl2(g) at 25 °C is 0.99 eV, 40% under ωB97M-V's 1.66 (which uses the metal's measured sublimation), and optB88-vdW's is near it. So their growth, above all by the precursor alone, may be false or begin too cold. With no Hubbard U, rev-vdW-DF2 forms CoO from its elements with a static energy of -1.58 eV, 32% less in size than r²SCAN+rVV10's -2.33, so it may miss an oxide. In rev-vdW-DF2 CoCl2's dose is over 10,000 times its vapour pressure at 50 to 225 °C, so it would probably just condense there. The model doesn't let it, so any growth there may be false.", "rev-vdW-DF2": {"outcomes": {"50 to 100 °C": "no growth of Co", "125 to 200 °C": "no growth of Co, with solid CoCl2 favoured", "225 to 275 °C": "no growth of Co", "300 to 375 °C": "unlimited growth", "400 to 650 °C": "unlimited growth, with solid Co3O4 favoured"}, "°C": [100, 150, 200, 250, 300, 350, 400], "Co in a cycle": [0, 0, 0, 0.039, 0.25, 1.9, 9.0], "Co from the precursor alone": [0, 0, 0, 0.024, 0.23, 1.8, 9.1], "at_275_°C_where_the_cycles_give_no_growth": {"left_on_each_nm2": {"Cl*": 8.7}, "most_limiting_step": "2 Cl* → Cl2(g), in the dose and purge of CoCl2. Its barrier on the bare face is 4.75 eV. Made ten times faster both ways, it raises the growth a few cycles later from 0.097 to 0.29, the most of 12 tried that pile up no residue. Over the last 20 of 200 more cycles the mean growth is 0.29 with that haste, and 0.097 without."}}, "r²SCAN+rVV10": {"outcomes": {"50 to 225 °C": "no growth of Co, with solid CoCl2 favoured", "250 to 325 °C": "no growth of Co", "350 to 375 °C": "no growth of Co, with solid Co3O4 favoured", "400 to 425 °C": "self-limited growth, with solid Co3O4 favoured", "450 to 650 °C": "self-limited growth, with solid CoO favoured"}, "°C": [100, 150, 200, 250, 300, 350, 400], "Co in a cycle": [0, 0, 0, 0, 0.0055, 0.052, 0.18], "Co from the precursor alone": [0, 0, 0, 0, 0, 0, 0], "at_375_°C_where_the_cycles_give_no_growth": {"left_on_each_nm2": {"Cl*": 5.3, "O*": 2.4}, "most_limiting_step": "HCOOH* + Cl* → HCOO* + HCl*, in the dose and purge of HCOOH. Its barrier on the bare face is 1.16 eV. Made ten times faster both ways, it raises the growth a few cycles later from 0.1 to 0.63, the most of 15 tried that pile up no residue. Over the last 20 of 200 more cycles the mean growth is 0.63 with that haste, and 0.1 without."}}, "optB88-vdW": {"outcomes": {"50 to 225 °C": "no growth of Co, with solid CoCl2 favoured", "250 to 275 °C": "no growth of Co", "300 to 325 °C": "self-limited growth", "350 to 650 °C": "unlimited growth, with solid Co3O4 favoured"}, "°C": [100, 150, 200, 250, 300, 350, 400], "Co in a cycle": [0, 0, 0.0069, 0.043, 0.33, 1.3, 2.5], "Co from the precursor alone": [0, 0, 0, 0.0066, 0.057, 0.33, 1.0], "at_275_°C_where_the_cycles_give_no_growth": {"left_on_each_nm2": {"Cl*": 8.3}, "most_limiting_step": "HCOOH* + Cl* → HCOO* + HCl*, in the dose and purge of HCOOH. Its barrier on the bare face is 0.91 eV. Made ten times faster both ways, it raises the growth a few cycles later from 0.12 to 1.5, the most of 11 tried that pile up no residue. Over the last 20 of 200 more cycles the mean growth is 1.5 with that haste, and 0.12 without."}}, "RPBE": {"outcomes": {"50 to 650 °C": "no growth of Co"}, "°C": [100, 150, 200, 250, 300, 350, 400], "Co in a cycle": [0, 0, 0, 0, 0, 0, -0.0055], "Co from the precursor alone": [0, 0, 0, 0, 0, 0, 0], "still_changing_in_the_last_cycle": "400 °C", "at_400_°C_where_the_cycles_give_no_growth": {"left_on_each_nm2": {"O*": 4.3, "Cl*": 0.4}}}, "rev-vdW-DF2, if every adsorbate crowds every other": {"50 to 100 °C": "no growth of Co", "125 to 200 °C": "no growth of Co, with solid CoCl2 favoured", "225 to 275 °C": "no growth of Co", "300 to 400 °C": "unlimited growth", "425 to 650 °C": "unlimited growth, with solid Co3O4 favoured"}, "rev-vdW-DF2, if a metal atom can join or leave the film with one halogen, as at a kink": {"50 to 175 °C": "no growth of Co, with solid CoCl2 favoured", "200 to 250 °C": "no growth of Co", "275 °C": "unlimited growth, with solid CoCl2 favoured", "300 to 375 °C": "unlimited growth", "400 to 650 °C": "unlimited growth, with solid Co3O4 favoured"}}, "one_simulated_cycle": {"about": "Cycle 100 of rev-vdW-DF2's simulation at 300 °C, on each nm². Only the largest amounts are given.", "doses": [{"dose": "CoCl2", "gases_given_off_less_taken_up": {"Cl2(g)": 0.23, "[CoCl2]2(g)": -0.12, "CoCl2(g)": -0.065}, "left_after_its_purge": {"Cl*": 8.7}}, {"dose": "HCOOH", "gases_given_off_less_taken_up": {"HCOOH(g)": -2.4, "CO2(g)": 2.4, "H2(g)": 2.4, "HCl(g)": 0.055, "CoCl2(g)": 0.052}, "left_after_its_purge": {"Cl*": 8.5}}]}, "simulated_window_up_to_400_°C": {"rev-vdW-DF2": "none", "r²SCAN+rVV10": "none", "optB88-vdW": "300 to 325 °C", "RPBE": "none", "agreement": "The functionals disagree on whether there is one.", "rev-vdW-DF2, if every adsorbate crowds every other": "none", "rev-vdW-DF2, if a metal atom can join or leave the film with one halogen, as at a kink": "none", "self-limited growth, without the window's other conditions": {"rev-vdW-DF2": "none", "r²SCAN+rVV10": "400 °C", "optB88-vdW": "300 to 325 °C", "RPBE": "none"}}}